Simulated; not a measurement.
{"formula": "TiSb", "space_group": "P6_3/mmc", "property": "surface energy and work function", "of": {"face": "(1 0 -1 0)", "termination": "Sb, with 2 Ti at 1.18 Å beneath it as cut"}, "method": {"name": "r²SCAN on a slab", "program": "dft", "known_error": "In our r²SCAN tests on four faces of Fe and Ni, work functions were 0.25 to 1.0 eV too low, and Fe's mean surface energy matched measurement; other magnets' are untested."}, "notes": ["Those differ slightly, which adds to the error of any difference between the runs, and can by itself fail a check.", "The slab was started in the crystal's magnetic order, and no other was tried at the face.", "The surface stress is rough: in our test on one face of a metal, it went from 0.8 to 1.9 N/m with the mesh and the thickness.", "The moments are sizes, for each element's outermost atoms, however deep those lie. Each is within a sphere whose radius is about 0.4 of its atom's shortest bond, so a change in that bond at the face changes the value by that alone.", "The cut breaks 15.9 Ti–Sb (2.81 Å) bonds per nm², for the two new faces together.", "The slab is bare and stoichiometric. A learned potential (PET-OMat) chose its cut and starting positions, from which r²SCAN relaxed it, with its middle held. A reconstruction may have been missed, and no other thickness was tried.", "The values leave out spin–orbit coupling."], "caution": "The crystal's structure or ground state is in some doubt; see the notes after the results.", "values": {"surface_energy_J_per_m2": 1.11, "work_function_eV": 4.59, "tensile_surface_stress_averaged_over_directions_N_per_m": 1.0, "outer_atoms_move_out_from_slab_middle_A": {"Sb": 0.04}, "moment_within_spheres_of_topmost_atoms_μB": {"Ti": 0.06}, "their_moment_within_spheres_in_the_crystal_μB": {"Ti": 0.31}}, "structure": {"cell": {"a": 4.048, "c": 6.216}, "sites": [["Ti", "2a", 0, 0, 0], ["Sb", "2c", "1/3", "2/3", 0.25]], "relaxed_in": "r²SCAN", "starting_structure": "a measured one from the Crystallography Open Database", "slab": {"atoms": 16, "thickness_A": 14.0, "surface_cell": {"a": 4.04, "b": 6.22, "gamma": 90.0}}}, "ground_state": {"method": "r²SCAN", "program": "dft", "energy_above_hull_meV_per_atom": 0, "magnetic_order": "antiferromagnetic", "kind_of_order_is_decided_in_this_method": false}, "notes_on_the_results": {"notes": ["The remaining notes are on the crystal's structure and ground state.", "Only estimates put some other structures of this formula higher, so one may still be lower. They rest partly on a stored DFT result in the DFT code's r²SCAN+rVV10, shifted by a fit to the scale of the DFT code's r²SCAN, and partly on structures that a learned potential relaxed, and DFT didn't.", "The magnetic order is undecided, since the lowest states are too close to rank with confidence. DFT often gives a metal weak moments that the real one lacks, so this one's may not be real."]}, "run_times": {"this_property": ["The learned potential PET-OMat, first guess at the structure, which DFT may not use (8 atoms): 8 s on 4 vCPUs (AMD EPYC).", "The learned potential PET-OMat, screening and relaxations of candidate slabs, 4 runs (at most 96 atoms): from 31 s (1 face) to 2.6 min (13 faces) on 16 vCPUs, summing to 4.3 min.", "r²SCAN relaxation in a fixed cell, 5 runs (spin-polarised, cell with vacuum): from 97 s (16 atoms, 54 k-points, 5 steps) to 5.2 min (32 atoms, 30 k-points, 4 steps) on 16 vCPUs (AMD EPYC), summing to 15 min.", "r²SCAN single point, 4 runs (spin-polarised): from 27 s (16 atoms, 616 k-points) to 4.3 min (24 atoms, 84 k-points, cell with vacuum) on 16 vCPUs (AMD EPYC), summing to 8.6 min.", "r²SCAN single point, 3 runs (8 atoms, spin-polarised): from 87 s (1,232 k-points) to 2.1 min (1,176 k-points) on 4 vCPUs (Intel Xeon), summing to 5.3 min.", "r²SCAN single point (32 atoms, 56 k-points, spin-polarised, cell with vacuum): 15 min on 16 vCPUs (AMD EPYC).", "Together these used 12 vCPU-hours.", "These runs were for 4 cuts of its faces together."]}}